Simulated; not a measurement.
{"material": "amorphous C₆₇H₃₃ at 2.518 g/cm³", "family": "covalent amorphous films", "design": {"base": "C", "second": "H", "second_percent": 33, "third": null, "third_percent": 0, "fourth": null, "fourth_percent": 0, "packing": 93}, "nominal_atomic_percent": {"C": 67.0, "H": 33.0}, "method": "One cell of this glass, which learned potentials quenched from the melt and DFT then relaxed. One cell's values scatter about the glass's. Springs hindered gas molecules from forming while it was hot, and where there is Si they also hinder any O from bonding to C or H. The density is an input. So fast a quench leaves far more dangling bonds than a real film has, and the composition may really crystallise or unmix. VASP then calculated the cells in r²SCAN+rVV10 at one k-point, without spin. A cell counts as relaxed if no force is over 0.15 eV/Å. A learned potential proposes how the ions follow a strain or a field, and directions in which it slides are pinned. That can leave one cell's modulus a fifth too high. The moduli are Voigt's averages, an upper bound. Neighbours are counted within 0.4 Å of the sum of their covalent radii but not across four-membered rings, and their means are over the atoms other than hydrogen. The mean bond length averages each kind of bond's median, and leaves out bonds to hydrogen. The formation energy is from the elements' crystals and molecules, whose runs had their own cutoff and k-meshes, with no correction. The electrons' responses are plain r²SCAN's. The spectrum is of independent electrons on a finer mesh, with the empty bands raised by HSE06's shift. The index is at 633 nm, from ε∞ in a finite field, with that spectrum's dispersion. A defect's absorption can pull a cell's index below √ε∞.", "check_against_measurements": {"summary": "Against measurements on deposited films, at their measured densities, this method's mean error, and its root-mean-square error in a change, were: Young's modulus 15% high and 31% (9 cases, and 4 with no value); index 31% high and 76% (10 cases, and 7 with no value); dielectric constant κ 4% low and 23% (13 cases, and 1 with no value). Over amorphous materials of all sorts, they were 1% high and 2% for 50 bond lengths, and 1% high and 13% for 53 coordination numbers. The index did no better than predicting no change. No formation energy or thermal conductivity was compared.", "properties": {"Young's modulus": {"bar": "missed, with an error in a change of 31%, against a bar of 22% and 143% for predicting no change", "least_change_taken_as_resolved": "37%"}, "dielectric constant κ": {"bar": "missed, with an error in a change of 23%, against a bar of 15% and 40% for predicting no change", "least_change_taken_as_resolved": "27%"}, "mean bond length": {"bar": "missed, with an error in a change of 2.7% among films, against a bar of 2% and 22% for predicting no change", "least_change_taken_as_resolved": "4%"}, "mean coordination number": {"bar": "missed, with an error in a change of 13% (15% among films), against a bar of 10% and 69% for predicting no change", "least_change_taken_as_resolved": "17%"}}, "failed": {"refractive index": "an error in a change of 76%, against a bar of 3.5% and 18% for predicting no change"}}, "atoms_in_the_cell": {"C": 88, "H": 44}, "density_g_per_cm3": 2.518, "youngs_modulus_gpa": 401.063, "mean_coordination": 3.614, "mean_bond_length_angstrom": 1.505, "formation_energy_ev_per_atom": 0.301, "pressure_gpa": 19.49, "bulk_modulus_gpa": 262.541, "shear_modulus_gpa": 161.018, "failures": [], "structure_from_the_learned_potential": {"cubic_cell_side_angstrom": 8.989, "positions_angstrom": {"C": [[0.892, 0.423, 4.405], [2.749, 0.065, 7.615], [3.386, 4.708, 7.714], [4.069, 3.624, 4.74], [0.004, 5.573, 4.335], [5.472, 6.417, 2.827], [7.251, 0.255, 4.437], [2.668, 8.85, 1.046], [7.906, 0.329, 6.892], [5.379, 5.611, 0.262], [7.449, 3.779, 3.751], [4.467, 1.239, 8.919], [0.809, 3.762, 2.97], [2.257, 8.539, 6.329], [8.351, 1.724, 2.679], [8.331, 4.055, 0.456], [5.883, 8.067, 6.238], [3.052, 7.994, 4.093], [5.932, 2.096, 3.138], [7.895, 6.801, 0.794], [1.865, 7.093, 6.549], [1.706, 8.819, 2.119], [5.578, 6.997, 5.208], [7.109, 8.102, 3.457], [8.18, 0.526, 1.727], [7.518, 0.214, 8.272], [3.929, 0.385, 1.054], [5.245, 1.385, 5.417], [4.895, 3.285, 1.232], [5.153, 4.656, 4.583], [4.677, 5.322, 3.277], [3.516, 8.388, 5.511], [8.738, 4.388, 3.744], [4.866, 2.512, 2.39], [2.698, 2.63, 0.577], [1.314, 3.131, 7.044], [5.012, 5.694, 5.773], [1.257, 6.691, 7.652], [5.855, 1.0, 4.122], [0.933, 7.794, 8.552], [1.855, 3.33, 3.87], [0.129, 1.907, 8.811], [6.41, 8.357, 8.694], [7.208, 2.644, 2.984], [4.708, 0.187, 6.147], [6.713, 7.657, 1.014], [0.412, 3.029, 0.691], [2.969, 4.038, 3.958], [6.019, 7.154, 3.86], [5.905, 4.293, 0.92], [2.481, 6.504, 4.25], [5.777, 7.471, 7.663], [0.168, 0.972, 6.639], [6.952, 8.689, 2.063], [4.055, 2.299, 5.391], [1.111, 0.377, 5.731], [7.697, 6.186, 8.411], [6.577, 4.344, 4.662], [3.682, 2.288, 6.861], [8.187, 6.024, 5.464], [6.232, 6.048, 8.006], [3.592, 5.391, 6.346], [6.702, 2.997, 7.868], [0.487, 2.564, 2.139], [0.884, 5.34, 7.952], [8.648, 5.088, 8.447], [1.748, 3.696, 0.358], [2.07, 0.101, 3.515], [0.393, 8.59, 1.73], [8.239, 0.911, 0.241], [1.855, 4.217, 7.938], [3.87, 5.555, 8.909], [8.558, 1.11, 4.08], [5.525, 6.765, 1.366], [6.042, 5.152, 6.801], [0.287, 7.42, 0.855], [7.229, 4.934, 5.849], [7.15, 8.789, 5.878], [3.971, 0.893, 7.473], [3.171, 5.421, 3.404], [2.152, 8.619, 8.729], [0.543, 2.034, 7.486], [4.231, 3.415, 7.721], [2.404, 6.045, 5.693], [4.097, 2.766, 0.125], [1.013, 6.526, 3.826], [5.631, 3.738, 7.168], [6.982, 3.451, 0.272]], "H": [[4.703, 7.49, 7.848], [6.985, 2.568, 0.907], [3.845, 7.427, 5.881], [7.907, 4.181, 6.256], [8.286, 4.592, 1.406], [4.646, 7.4, 1.203], [1.221, 4.542, 2.35], [3.552, 4.383, 5.777], [0.637, 7.497, 4.129], [2.568, 2.417, 6.904], [1.701, 2.411, 4.401], [8.07, 6.922, 7.708], [1.879, 4.551, 0.998], [4.481, 0.367, 1.969], [6.379, 4.592, 1.85], [1.338, 1.902, 2.17], [6.433, 1.956, 7.852], [3.484, 6.566, 8.805], [5.666, 3.292, 6.188], [5.19, 0.233, 3.717], [2.723, 0.986, 3.518], [8.522, 1.937, 4.799], [3.42, 5.174, 0.825], [4.699, 4.541, 2.539], [6.123, 0.389, 2.021], [7.877, 6.058, 1.587], [7.616, 3.021, 7.29], [2.783, 5.536, 2.394], [7.762, 7.008, 5.319], [3.273, 1.734, 4.893], [0.267, 8.42, 7.981], [3.866, 7.941, 3.38], [8.874, 6.202, 6.27], [6.044, 1.79, 6.02], [1.656, 5.249, 5.68], [0.966, 6.65, 1.235], [3.949, 1.994, 2.606], [2.247, 1.764, 0.109], [8.011, 7.5, 3.422], [1.257, 3.352, 5.991], [2.737, 2.396, 1.624], [0.993, 6.51, 2.752], [5.528, 1.33, 0.026], [5.608, 8.953, 0.039]]}}, "structure_relaxed_by_dft": {"cubic_cell_side_angstrom": 8.989, "positions_angstrom": {"C": [[0.916, 0.452, 4.415], [2.778, 0.065, 7.618], [3.362, 4.703, 7.73], [4.141, 3.554, 4.603], [8.967, 5.593, 4.326], [5.481, 6.415, 2.831], [7.271, 0.236, 4.431], [2.715, 8.816, 1.051], [7.907, 0.343, 6.9], [5.375, 5.617, 0.266], [7.426, 3.803, 3.725], [4.5, 1.249, 8.909], [0.801, 3.776, 2.997], [2.261, 8.565, 6.332], [8.358, 1.713, 2.72], [8.326, 4.049, 0.468], [5.91, 8.043, 6.237], [3.052, 7.996, 4.093], [5.943, 2.073, 3.106], [7.912, 6.807, 0.798], [1.828, 7.13, 6.527], [1.745, 8.802, 2.122], [5.583, 6.976, 5.217], [7.129, 8.078, 3.462], [8.2, 0.517, 1.752], [7.493, 0.241, 8.278], [3.972, 0.37, 1.047], [5.273, 1.373, 5.389], [4.851, 3.305, 1.248], [5.132, 4.648, 4.566], [4.657, 5.334, 3.283], [3.522, 8.391, 5.51], [8.716, 4.399, 3.745], [4.846, 2.531, 2.409], [2.682, 2.594, 0.557], [1.222, 3.194, 7.049], [4.978, 5.664, 5.772], [1.21, 6.729, 7.619], [5.873, 0.957, 4.091], [0.949, 7.816, 8.554], [1.842, 3.341, 3.901], [0.109, 1.916, 8.831], [6.404, 8.352, 8.698], [7.2, 2.63, 2.976], [4.74, 0.179, 6.139], [6.729, 7.655, 1.015], [0.411, 3.041, 0.72], [2.981, 4.02, 3.949], [6.015, 7.154, 3.874], [5.896, 4.291, 0.923], [2.459, 6.506, 4.243], [5.787, 7.46, 7.661], [0.165, 0.983, 6.656], [6.973, 8.676, 2.072], [4.088, 2.274, 5.345], [1.13, 0.409, 5.735], [7.699, 6.184, 8.42], [6.565, 4.361, 4.631], [3.681, 2.287, 6.828], [8.185, 6.02, 5.471], [6.229, 6.04, 8.012], [3.547, 5.352, 6.321], [6.701, 3.009, 7.865], [0.484, 2.576, 2.17], [0.876, 5.363, 7.961], [8.648, 5.085, 8.456], [1.744, 3.684, 0.376], [2.092, 0.116, 3.518], [0.435, 8.59, 1.743], [8.224, 0.924, 0.267], [1.843, 4.24, 7.963], [3.858, 5.575, 8.907], [8.563, 1.11, 4.105], [5.54, 6.764, 1.366], [6.023, 5.149, 6.8], [0.318, 7.423, 0.847], [7.205, 4.934, 5.833], [7.18, 8.752, 5.878], [4.012, 0.885, 7.455], [3.157, 5.423, 3.402], [2.193, 8.604, 8.728], [0.515, 2.066, 7.496], [4.214, 3.413, 7.726], [2.367, 6.068, 5.691], [4.078, 2.748, 0.123], [0.992, 6.535, 3.812], [5.62, 3.736, 7.174], [6.967, 3.446, 0.277]], "H": [[4.707, 7.47, 7.824], [6.979, 2.551, 0.91], [3.828, 7.436, 5.891], [7.901, 4.176, 6.222], [8.272, 4.602, 1.408], [4.661, 7.417, 1.217], [1.218, 4.562, 2.382], [3.405, 4.408, 5.81], [0.622, 7.509, 4.109], [2.592, 2.363, 6.84], [1.697, 2.409, 4.42], [8.072, 6.908, 7.701], [1.916, 4.521, 1.034], [4.51, 0.387, 1.973], [6.365, 4.609, 1.851], [1.342, 1.927, 2.208], [6.459, 1.956, 7.827], [3.493, 6.592, 8.762], [5.63, 3.298, 6.197], [5.204, 0.182, 3.708], [2.749, 1.001, 3.513], [8.515, 1.934, 4.834], [3.398, 5.241, 0.84], [4.676, 4.565, 2.532], [6.139, 0.372, 2.033], [7.892, 6.075, 1.606], [7.611, 3.064, 7.285], [2.755, 5.523, 2.392], [7.871, 7.072, 5.438], [3.302, 1.696, 4.858], [0.305, 8.486, 8.02], [3.865, 7.932, 3.378], [8.897, 6.045, 6.283], [6.084, 1.781, 5.986], [1.61, 5.28, 5.673], [0.97, 6.628, 1.225], [3.936, 2.001, 2.626], [2.236, 1.756, 0.044], [8.029, 7.47, 3.427], [1.227, 3.384, 5.983], [2.724, 2.33, 1.597], [0.976, 6.483, 2.736], [5.561, 1.361, 0.02], [5.574, 8.911, 0.05]]}}, "run_times": ["melt and quenches on learned NEPs in LAMMPS, and an anneal on PET-MAD-S 1.6, 6 runs (128 to 132 atoms): 4,804 to 6,968 s each on 4 vCPUs (AMD EPYC, Intel Xeon).", "r²SCAN+rVV10 relaxation in VASP, 6 runs (128 to 132 atoms): 251 to 994 s each on 16 vCPUs (AMD EPYC, Intel Xeon).", "r²SCAN response to a field in VASP, with no result, 2 runs: 54 to 97 s each on 16 vCPUs (Intel Xeon).", "r²SCAN+rVV10 elastic constants in VASP, 6 runs (128 to 132 atoms): 645 to 1,467 s each on 16 vCPUs (AMD EPYC, Intel Xeon).", "HSE06 levels in VASP, 4 runs (128 to 132 atoms): 71 to 239 s each on 16 vCPUs (AMD EPYC, Intel Xeon).", "r²SCAN optical spectrum in VASP, 4 runs (128 to 132 atoms): 255 to 377 s each on 16 vCPUs (AMD EPYC, Intel Xeon).", "r²SCAN response to a field in VASP, 2 runs (128 atoms): 444 to 1,295 s each on 16 vCPUs (AMD EPYC, Intel Xeon).", "r²SCAN+rVV10 force constants in VASP, 2 runs (128 atoms): 483 to 903 s each on 16 vCPUs (AMD EPYC)."]}